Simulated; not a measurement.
{"material": "amorphous B₀.₉Ba₀.₁O₁.₂₄N₀.₁₄ on Ga₂AsSb", "family": "amorphous insulators on silicon, germanium and other cubic channels", "design": {"channel": "Ga2AsSb", "host": "B", "guest": "Ba", "share": 0.1, "nitrogen": 0.1}, "what": "one cell of amorphous B₀.₉Ba₀.₁O₁.₂₄N₀.₁₄", "formula": "Ba5B49N7O68", "method": "Quenched from the melt with the learned potential PET-MAD, which also gave the vibrations, and relaxed with its cell in r²SCAN (our DFT code). The gap with vibrations is from one snapshot, so its difference from the gap at rest is noisy. A gap is at Γ. It passes over one filled level for every 20 anions, and up to as many empty ones that are spread over fewer than ten atoms. The optical permittivity is from r²SCAN in VASP.", "check_against_measurements": {"summary": "This method failed its check, against internal photoemission from one group on 12 channels and photoemission from seven groups on silicon. Between channels, a change in the insulator's conduction edge over the channel's valence edge was 0.68 eV off (root mean square), where 0.5 was allowed and predicting no change gives 0.70. A change of insulator was 0.69 eV off for electrons, against 0.64, and 0.87 for holes, against 0.92. Without silica, both were about twice as far off as predicting no change. Against internal photoemission, the conduction edges of insulators other than silica lay 0.5 eV too low on silicon, on average, and 0.5 eV too high on germanium. Barriers for holes were 0.7 eV too high on average, and Al₂O₃'s and HfO₂'s on silicon 0.9 to 2.3 eV too high. Nine of the alloy channels weren't compared, SiGe among them. The channel's gap, which the barrier for electrons subtracts, is unchecked, as are the density, the permittivity and the bonds.", "properties": {}}, "caveats": ["By our own rule, a cell is partly crystallised if its cations' strongest Bragg peak is over half a perfect crystal's. Glassy ones have 0.15 to 0.4 of it, and some lie between.", "The hybrid's gaps of these glasses can miss those of real films by about 2 eV either way. Silica's is 9.9 eV against a measured 8.9 (Afanas'ev and Stesmans, 2000)."], "quench_ps": 14.7, "partly_crystallised": false, "density_g_cm3": 2.116, "optical_permittivity_zz": 2.136, "gap_ev": {"r2scan": 4.75, "hse06": 5.643, "dielectric_dependent_pbe0": 8.343, "dielectric_dependent_pbe0_with_vibrations": 8.729}, "cations": {"B": {"anions_around": 2.918, "median_bond_angstrom": 1.373}, "Ba": {"anions_around": 6.4, "median_bond_angstrom": 2.866}}, "largest_force_left_ev_angstrom": 0.197, "structure_from_learned_potential": {"lattice_angstrom": [[12.484, 0.0, 0.0], [0.0, 12.484, 0.0], [0.0, 0.0, 12.484]], "sites_fractional": [["O", 0.2983, 0.152, 0.3116], ["B", 0.2087, 0.2826, 0.1338], ["O", 0.5624, 0.8704, 0.2803], ["B", 0.0429, 0.1974, 0.1361], ["O", 0.1519, 0.1868, 0.1302], ["O", 0.7461, 0.6894, 0.7096], ["O", 0.2223, 0.7222, 0.1293], ["O", 0.244, 0.9113, 0.1273], ["B", 0.8131, 0.0316, 0.8535], ["B", 0.2428, 0.2928, 0.6377], ["O", 0.7727, 0.2742, 0.8285], ["O", 0.585, 0.8403, 0.0925], ["N", 0.7374, 0.2925, 0.2121], ["O", 0.2318, 0.5836, 0.4869], ["B", 0.5707, 0.2717, 0.4641], ["O", 0.3227, 0.942, 0.8875], ["B", 0.1411, 0.43, 0.7174], ["O", 0.1906, 0.0782, 0.8714], ["B", 0.3025, 0.5724, 0.4008], ["B", 0.3908, 0.5471, 0.7449], ["B", 0.5754, 0.2851, 0.6611], ["B", 0.8994, 0.3597, 0.6213], ["B", 0.754, 0.0057, 0.5692], ["B", 0.8122, 0.3671, 0.1635], ["B", 0.3514, 0.1963, 0.2268], ["B", 0.1873, 0.9796, 0.3768], ["O", 0.4667, 0.2338, 0.4644], ["B", 0.798, 0.3772, 0.7911], ["B", 0.5341, 0.1806, 0.1441], ["B", 0.4061, 0.4992, 0.038], ["O", 0.5823, 0.6365, 0.3531], ["O", 0.9697, 0.3316, 0.3811], ["O", 0.282, 0.5597, 0.7374], ["O", 0.8155, 0.4584, 0.8552], ["B", 0.7916, 0.7178, 0.792], ["O", 0.9936, 0.2239, 0.2316], ["O", 0.0678, 0.4861, 0.4345], ["O", 0.5714, 0.3853, 0.7215], ["O", 0.7872, 0.9221, 0.8776], ["B", 0.1414, 0.6682, 0.0742], ["B", 0.7682, 0.4991, 0.2934], ["N", 0.1566, 0.7132, 0.7384], ["O", 0.1448, 0.2649, 0.3431], ["O", 0.9649, 0.2822, 0.648], ["B", 0.5068, 0.3323, 0.9951], ["B", 0.2555, 0.1436, 0.9295], ["B", 0.1467, 0.9118, 0.1831], ["B", 0.8543, 0.8502, 0.9208], ["O", 0.623, 0.2576, 0.3677], ["B", 0.4101, 0.2418, 0.5606], ["O", 0.3908, 0.0169, 0.5838], ["O", 0.6299, 0.1333, 0.1709], ["O", 0.4518, 0.154, 0.2115], ["O", 0.2379, 0.2517, 0.923], ["O", 0.8071, 0.3912, 0.678], ["O", 0.4036, 0.6092, 0.3946], ["O", 0.4642, 0.2441, 0.6536], ["O", 0.1435, 0.9301, 0.289], ["O", 0.7934, 0.1619, 0.0786], ["Ba", 0.5148, 0.0224, 0.3822], ["B", 0.7205, 0.1929, 0.1533], ["O", 0.5301, 0.2473, 0.0599], ["B", 0.0143, 0.8301, 0.0518], ["B", 0.4813, 0.8659, 0.0681], ["B", 0.1681, 0.5188, 0.4199], ["O", 0.4985, 0.8142, 0.6866], ["O", 0.8717, 0.3365, 0.0773], ["O", 0.7645, 0.6036, 0.3229], ["O", 0.9102, 0.0664, 0.8448], ["B", 0.5003, 0.389, 0.8057], ["O", 0.1452, 0.3797, 0.8169], ["O", 0.1557, 0.374, 0.1114], ["O", 0.0992, 0.5308, 0.7162], ["O", 0.9256, 0.8681, 0.9986], ["O", 0.8237, 0.4685, 0.204], ["O", 0.4528, 0.6419, 0.2129], ["O", 0.6166, 0.3136, 0.5519], ["O", 0.4937, 0.4328, 0.0358], ["B", 0.6744, 0.6632, 0.2964], ["O", 0.2436, 0.2394, 0.7341], ["N", 0.1359, 0.5593, 0.0611], ["O", 0.1835, 0.3835, 0.6272], ["B", 0.3209, 0.9763, 0.5232], ["B", 0.3706, 0.9995, 0.968], ["O", 0.5129, 0.315, 0.8875], ["O", 0.2402, 0.5077, 0.3327], ["B", 0.1955, 0.1678, 0.3502], ["O", 0.8454, 0.7422, 0.8784], ["O", 0.4165, 0.4574, 0.8081], ["N", 0.3974, 0.7915, 0.0942], ["N", 0.4716, 0.6102, 0.6969], ["Ba", 0.6658, 0.5291, 0.5924], ["B", 0.2082, 0.2907, 0.8259], ["B", 0.6071, 0.8188, 0.2005], ["O", 0.7103, 0.4249, 0.3524], ["B", 0.8805, 0.2266, 0.0625], ["O", 0.0527, 0.8957, 0.1301], ["B", 0.2863, 0.8104, 0.1138], ["B", 0.4249, 0.6784, 0.1132], ["B", 0.2242, 0.9758, 0.8413], ["O", 0.3016, 0.256, 0.5532], ["O", 0.7193, 0.0894, 0.8278], ["O", 0.6811, 0.7352, 0.2174], ["B", 0.1636, 0.8147, 0.7517], ["B", 0.2016, 0.4713, 0.0765], ["O", 0.4227, 0.6084, 0.0311], ["O", 0.1446, 0.0836, 0.3951], ["B", 0.4778, 0.6328, 0.3176], ["N", 0.2647, 0.9364, 0.4444], ["N", 0.1636, 0.9199, 0.7679], ["Ba", 0.0214, 0.0893, 0.688], ["Ba", 0.533, 0.0074, 0.7358], ["O", 0.9154, 0.4294, 0.5322], ["B", 0.0375, 0.2735, 0.3197], ["B", 0.6906, 0.3234, 0.3126], ["O", 0.98, 0.1839, 0.0484], ["O", 0.3141, 0.2754, 0.1633], ["Ba", 0.982, 0.5409, 0.9177], ["B", 0.9875, 0.414, 0.4525], ["O", 0.3083, 0.4574, 0.0485], ["O", 0.4603, 0.9624, 0.0179], ["B", 0.1835, 0.6079, 0.7266], ["B", 0.4801, 0.7159, 0.6916], ["B", 0.7138, 0.1936, 0.7877], ["O", 0.3405, 0.1041, 0.9865], ["O", 0.6542, 0.0072, 0.5487], ["O", 0.0555, 0.7313, 0.0289], ["O", 0.8514, 0.0038, 0.5913], ["O", 0.6384, 0.2013, 0.7083]]}, "structure_after_r2scan": {"lattice_angstrom": [[12.541, -0.234, -0.566], [-0.234, 13.016, 0.587], [-0.566, 0.587, 11.603]], "sites_fractional": [["O", 0.2706, 0.1284, 0.3173], ["B", 0.1821, 0.2755, 0.1203], ["O", 0.56, 0.8575, 0.3145], ["B", 0.0048, 0.2223, 0.1283], ["O", 0.1088, 0.1939, 0.1261], ["O", 0.794, 0.6916, 0.6444], ["O", 0.2113, 0.6938, 0.1587], ["O", 0.238, 0.8717, 0.1911], ["B", 0.8364, 0.0328, 0.8359], ["B", 0.2521, 0.2786, 0.6249], ["O", 0.7907, 0.2743, 0.8351], ["O", 0.5664, 0.8372, 0.115], ["N", 0.7158, 0.3058, 0.2077], ["O", 0.2248, 0.6583, 0.4494], ["B", 0.5645, 0.2551, 0.472], ["O", 0.2852, 0.9208, 0.9271], ["B", 0.2078, 0.4309, 0.7018], ["O", 0.163, 0.0522, 0.8603], ["B", 0.3083, 0.6092, 0.4079], ["B", 0.443, 0.581, 0.7217], ["B", 0.5667, 0.2852, 0.6778], ["B", 0.9358, 0.3345, 0.5852], ["B", 0.7383, 0.0375, 0.5471], ["B", 0.786, 0.3833, 0.1534], ["B", 0.3251, 0.1802, 0.232], ["B", 0.1681, 0.9681, 0.4102], ["O", 0.4658, 0.2031, 0.4749], ["B", 0.8359, 0.3488, 0.7559], ["B", 0.5034, 0.1973, 0.1616], ["B", 0.3941, 0.5118, 0.0358], ["O", 0.5974, 0.6311, 0.3888], ["O", 0.0209, 0.385, 0.3515], ["O", 0.3508, 0.638, 0.7068], ["O", 0.8605, 0.4456, 0.7766], ["B", 0.8234, 0.7303, 0.7344], ["O", 0.9737, 0.2566, 0.2283], ["O", 0.0721, 0.5357, 0.4445], ["O", 0.5741, 0.3857, 0.7257], ["O", 0.8023, 0.9239, 0.846], ["B", 0.1422, 0.6519, 0.0725], ["B", 0.758, 0.4965, 0.2963], ["N", 0.1742, 0.702, 0.7385], ["O", 0.1364, 0.2461, 0.3548], ["O", 0.0183, 0.2749, 0.5924], ["B", 0.49, 0.3636, 0.0125], ["B", 0.2161, 0.1155, 0.9337], ["B", 0.1345, 0.8755, 0.224], ["B", 0.8709, 0.8501, 0.8903], ["O", 0.6104, 0.256, 0.3694], ["B", 0.4062, 0.2253, 0.5636], ["O", 0.3816, 0.9976, 0.6512], ["O", 0.6004, 0.153, 0.1658], ["O", 0.4274, 0.1468, 0.2263], ["O", 0.1965, 0.2191, 0.9204], ["O", 0.8452, 0.3137, 0.6475], ["O", 0.4117, 0.6406, 0.408], ["O", 0.4537, 0.2522, 0.6654], ["O", 0.1172, 0.9174, 0.3216], ["O", 0.7486, 0.1961, 0.0589], ["Ba", 0.4708, 0.9853, 0.4049], ["B", 0.688, 0.216, 0.1443], ["O", 0.4851, 0.2901, 0.1024], ["B", 0.0198, 0.8041, 0.0522], ["B", 0.4592, 0.8583, 0.1056], ["B", 0.1718, 0.5652, 0.4225], ["O", 0.5623, 0.8214, 0.6506], ["O", 0.832, 0.3645, 0.0566], ["O", 0.7673, 0.5925, 0.3352], ["O", 0.9315, 0.063, 0.8148], ["B", 0.5044, 0.405, 0.8038], ["O", 0.1765, 0.3749, 0.8011], ["O", 0.1441, 0.3709, 0.0864], ["O", 0.1897, 0.5323, 0.6934], ["O", 0.9382, 0.8559, 0.9854], ["O", 0.8031, 0.4769, 0.1992], ["O", 0.4764, 0.6234, 0.2243], ["O", 0.6082, 0.305, 0.5618], ["O", 0.4897, 0.4661, 0.0336], ["B", 0.684, 0.6604, 0.3236], ["O", 0.2197, 0.2216, 0.7216], ["N", 0.1419, 0.554, 0.0397], ["O", 0.2478, 0.3839, 0.6155], ["B", 0.3079, 0.9654, 0.5808], ["B", 0.3332, 0.9832, 0.0062], ["O", 0.5013, 0.3381, 0.9037], ["O", 0.2554, 0.5177, 0.3765], ["B", 0.1751, 0.1493, 0.3608], ["O", 0.8657, 0.7564, 0.8339], ["O", 0.435, 0.4844, 0.7844], ["N", 0.3826, 0.7765, 0.1294], ["N", 0.5404, 0.6219, 0.681], ["Ba", 0.7052, 0.505, 0.5916], ["B", 0.1947, 0.2715, 0.8143], ["B", 0.605, 0.8178, 0.2322], ["O", 0.6996, 0.4208, 0.3574], ["B", 0.8359, 0.2611, 0.0379], ["O", 0.0484, 0.8436, 0.1551], ["B", 0.2742, 0.7823, 0.1558], ["B", 0.4168, 0.6704, 0.13], ["B", 0.1981, 0.9534, 0.8492], ["O", 0.2969, 0.2277, 0.5442], ["O", 0.7454, 0.0912, 0.8391], ["O", 0.6884, 0.7469, 0.2527], ["B", 0.1685, 0.8003, 0.7496], ["B", 0.1991, 0.4642, 0.0581], ["O", 0.3904, 0.6171, 0.0375], ["O", 0.1247, 0.0674, 0.4162], ["B", 0.4932, 0.6347, 0.3399], ["N", 0.2508, 0.9318, 0.4903], ["N", 0.1488, 0.8983, 0.7617], ["Ba", 0.0315, 0.0791, 0.6411], ["Ba", 0.5688, 0.9845, 0.7651], ["O", 0.9309, 0.4285, 0.5109], ["B", 0.0437, 0.2939, 0.3149], ["B", 0.6752, 0.3262, 0.3138], ["O", 0.9335, 0.2182, 0.0339], ["O", 0.2862, 0.259, 0.1592], ["Ba", 0.0233, 0.5605, 0.8425], ["B", 0.0108, 0.446, 0.4372], ["O", 0.3046, 0.4506, 0.0356], ["O", 0.4276, 0.957, 0.068], ["B", 0.2426, 0.6273, 0.7118], ["B", 0.549, 0.7248, 0.6618], ["B", 0.7236, 0.1937, 0.8049], ["O", 0.2951, 0.0796, 0.0155], ["O", 0.6377, 0.0398, 0.5539], ["O", 0.0619, 0.72, 0.0146], ["O", 0.8369, 0.0344, 0.5441], ["O", 0.6251, 0.203, 0.7463]]}, "run_times": ["r²SCAN and HSE06 on the channel's crystal in our DFT code (8 atoms): 91 s on 16 vCPUs (AMD EPYC).", "melt, quench and vibrations of the glass with PET-MAD, 6 runs (129 atoms): 4,871 to 5,123 s each on 4 vCPUs (AMD EPYC).", "r²SCAN relaxation of the glass in our DFT code, 6 runs (129 atoms): 512 to 1,041 s each on 16 vCPUs (AMD EPYC, Intel Xeon).", "levels of the glass in our DFT code, once with HSE06 and twice with dielectric-dependent PBE0, 6 runs (129 atoms): 366 to 731 s each on 16 vCPUs (AMD EPYC, Intel Xeon).", "melt and quench of the insulator on the channel with PET-MAD, 10 runs (280 atoms): 645 to 3,245 s each on 16 vCPUs (AMD EPYC, Intel Xeon).", "r²SCAN relaxation of the stack in our DFT code, 10 runs (280 atoms): 314 to 651 s each on 16 vCPUs (AMD EPYC, Intel Xeon)."]}